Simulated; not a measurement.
{"formula": "Co4Ir", "space_group": "I4/m", "property": "orbital make-up of the electronic states", "method": {"name": "r²SCAN, with Löwdin's projections of the states", "program": "our DFT code", "known_error": "In our tests on 61 crystals, our DFT code and VASP agreed within 0.05 eV on a centre and 1 point on a share nine times in ten, but another choice of orbitals often changes a share by 10 to 60% of itself, and typically moves a centre by 0.1 eV, or by 0.3 for an early metal's d and 0.7 for a metal's p."}, "notes": ["Our DFT code projects the states on free atoms' orbitals, made orthogonal by Löwdin's method, and our own script averages over energy, so counts and shares are approximate.", "A shell's centre is the mean energy of the middle 80% of its filled states, over all its element's atoms, and its marks are the means around their 10% and 90% points. Its count includes its share of the bonds, so a formally empty shell has one too.", "Energies are from the Fermi level, and states are counted down to −12 eV. A shell may have gaps between its marks, so its centre is a mean and needn't be a level. Weight in a distant band can pull a mark far out, and the centre too.", "Densities of states are of both spins, and are converged to about 5%, except beside narrow peaks and in dips. Those at the Fermi level are averaged over about 0.1 eV, so beside a steep edge they take in its tail.", "The rest of the states lies in shells that aren't named, such as most elements' outer s, or in no orbital, as between the atoms. Most metals' empty p shells aren't projected on, so their neighbours' counts and shares take in part of that weight.", "These states are calculated without spin–orbit coupling, which would split Ir 5d.", "The remaining notes are on the crystal's structure and ground state.", "r²SCAN puts the magnetic metals Cr, Fe and Co too low in energy beside many of their compounds, so one that has been made can seem unstable, most of all where that element is among its competing phases.", "The magnetic orders were compared without spin–orbit coupling, which is strong on Ir, and can change which is lowest.", "r²SCAN can give a metal moments that are too large, or that the real one lacks, and can choose the wrong order."], "values": {"filled_shells": {"Co 3d": {"electrons_per_atom": 7.7, "centre_eV": -2.97, "lower_mark_eV": -5.2, "upper_mark_eV": -0.9}, "Ir 5d": {"electrons_per_atom": 8.1, "centre_eV": -3.62, "lower_mark_eV": -5.9, "upper_mark_eV": -0.9}}, "states_at_the_fermi_level_per_eV_per_atom": 0.72, "mean_states_per_eV_per_atom_in_ranges_from_the_fermi_level": {"−1.5 to 0 eV": 1.12, "−0.3 to 0 eV": 0.67, "0 to 0.3 eV": 0.86, "0 to 1.5 eV": 1.15}, "shares_at_the_fermi_level_percent": {"Co 3d": 74, "Ir 5d": 14, "the rest": 12}, "states_at_the_fermi_level_per_eV_per_atom_of_its_element": {"Co 3d": 0.66, "Ir 5d": 0.5}}, "structure": {"cell": {"a": 5.714, "c": 3.61}, "sites": [["Co", "8h", 0.1956, 0.4016, 0], ["Ir", "2a", 0, 0, 0]], "relaxed_in": "r²SCAN", "starting_structure": "a calculated one from the Alexandria database"}, "ground_state": {"method": "r²SCAN", "program": "our DFT code", "energy_above_hull_meV_per_atom": 23, "magnetic_order": "ferromagnetic"}, "notes_on_the_results": {"notes": ["Within 1.5 eV of the Fermi level the density of states, per eV and atom and averaged over about 0.1 eV, is highest (1.91) at −1.20 eV. Within 1.5 eV of the Fermi level it is lowest (0.66) at −0.30 eV."]}, "run_times": {"this_property": ["Our DFT code, r²SCAN single point with density of states (5 atoms, 12×12×12 k-mesh, 21×21×21 k-mesh for the density of states, spin-polarised): 53 s on 16 vCPUs (AMD EPYC)."]}}